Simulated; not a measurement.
{"formula": "CrOF", "space_group": "Pmmn", "property": "electric field gradients and quadrupole couplings", "method": {"name": "r²SCAN+U+rVV10 (U = 1 eV on Cr)", "program": "dft", "known_error": "In our tests on 74 crystals, none a known magnet or with a U, 83 quadrupole couplings lay typically 10% from the measured ones, but small ones can be far off, and in four salts with nearly degenerate d orbitals Fe's Mössbauer splittings were mostly 1.6 to 3 times too large."}, "notes": ["The gradients are for atoms at rest. Vzz is the tensor's principal value of largest size. A coupling is the size of eQVzz/h, for the isotope's tabulated quadrupole moment Q (Stone, IAEA, INDC(NDS)-0833, 2021).", "The gradients are those of the magnetic state, whose order, uneven filling of the orbitals or slight distortion can give a site a gradient or an asymmetry that the structure's symmetry forbids. Where it makes a site's atoms differ, the largest is given. An NQR line leaves out the hyperfine field of that order, which would split it.", "The remaining notes are on the crystal's structure and ground state.", "In our tests on oxides, the gap in r²SCAN with a U missed measured ones by 0.5 eV on average, and was about as often too wide as too narrow.", "r²SCAN+U+rVV10 can choose the wrong magnetic order, or give one to a crystal that really has none."], "caution": "Some of these results are doubtful; see the notes after them.", "values": {"sites": {"Cr": {"Vzz_1e21_V_per_m2": 1.31, "asymmetry": 0.21, "isotope": "53Cr", "quadrupole_coupling_size_MHz": 4.74, "highest_NQR_line_MHz": 2.39}, "O": {"Vzz_1e21_V_per_m2": -1.91, "asymmetry": 0.99, "isotope": "17O", "quadrupole_coupling_size_MHz": 1.18, "highest_NQR_line_MHz": 0.314}, "F": {"Vzz_1e21_V_per_m2": -7.47, "asymmetry": 0.76}}}, "structure": {"origin_choice": 2, "cell": {"a": 2.993, "b": 3.878, "c": 5.535}, "sites": [["Cr", "2a", 0.25, 0.25, 0.1555], ["O", "2b", 0.25, 0.75, 0.0819], ["F", "2b", 0.25, 0.75, 0.6213]], "relaxed_in": "r²SCAN+U+rVV10 (U = 1 eV on Cr)", "starting_structure": "a calculated one from the Materials Project"}, "ground_state": {"method": "r²SCAN+U+rVV10", "program": "dft", "energy_above_hull_meV_per_atom": 43, "magnetic_order": "antiferromagnetic"}, "notes_on_the_results": {"notes": ["By Löwdin's projections, O's p orbital along the axis of Vzz holds 1.71 electrons, and the two across it 1.67 each on average. These counts move charge from anions to cations, so they compare only between sites with like neighbours, and to about 0.03 electron. In our tests an imbalance of under 0.2 electron followed the gradient poorly.", "Where the asymmetry is near 1, Vzz's sign and axis say little.", "The remaining notes are on the crystal's structure and ground state.", "An estimate puts this formula's other structure higher. It rests on a stored DFT result in the DFT code's r²SCAN+U, shifted by a fit to the scale of the DFT code's r²SCAN+U+rVV10. Only the shift depends on a structure that a learned potential relaxed."]}, "run_times": {"this_property": ["r²SCAN+U+rVV10 single point with electric field gradients (12 atoms, 280 k-points, spin-polarised): 13 s on 16 vCPUs (AMD EPYC).", "r²SCAN+U+rVV10 single point (12 atoms, 280 k-points, spin-polarised): 16 s on 16 vCPUs (AMD EPYC).", "Together these used 7.7 vCPU-minutes."]}}